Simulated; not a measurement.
{"step": "CH3CH2OH* → CH3CH2O* + H*", "covered_by": "C2H5*, 5 in the cell, or 4.9 a nm²", "face": "Ru(0001)", "about": "Part of a network of reactions for the thermal atomic layer deposition of Ru on itself. The slab was cut from the crystal at rev-vdW-DF2's lattice (a = 2.711, c = 4.276 Å), and is 6.4 Å thick, with its lowest 50% of atoms held. In rev-vdW-DF2's tests of this slab with Cl, CO and an adatom, a finer k-mesh than the energies' moved an energy of adsorption by up to 0.01 eV (0.5%), a wider cell (where the site was the same) by 0.01 eV (0.6%), and more held layers by 0.07 eV (3.3%), where the percentages are of those energies' mean size.", "method": "Plane-wave PAW DFT in our DFT code. rev-vdW-DF2 made the structures and vibrations, from starts that learned potentials proposed, and r²SCAN+rVV10, optB88-vdW and RPBE are single points on those structures. optB88-vdW is close kin to rev-vdW-DF2, so their agreement shows little. RPBE has no dispersion, so it binds large fragments too weakly, to the slab and to each other. A star marks what is adsorbed. Energies are electronic, with no zero-point energy unless they say so. PET-MAD ran with D3 dispersion. The slab is Ru64, with its lowest 32 atoms held, in a cell of 1.02 nm² by 25 Å, with a dipole correction. Its k-mesh is 2×2 shifted for structures and 3×3 shifted for energies, which are extrapolated from a Gaussian smearing of 0.2 eV. Each energy had a search for lower electronic states. rev-vdW-DF2's also tested for a magnet, and the other methods have spin only where it found one. In a bond or a structure the slab's atoms are marked (s) and the layer's (l), and z is from the slab's highest atom under the layer alone. Atoms count as bonded within 1.22 times the sum of their covalent radii plus 0.1 Å, and hollows of different stacking aren't told apart. Wavenumbers are with the slab held still, so by the reduced mass the stretch of a bond to one of its atoms is too low, by up to about half where that atom is much the lighter. The layer is held still too, so the stretch of a heavy atom's bond to one of its light atoms can be several times too low. The layer's copies are spectators, and whatever the equation names is added to them. Every structure has that same count, which stay whole on the slab but are arranged anew, and its energy is taken against the layer alone, as its own search arranged it, which needn't be the lowest way. What is added can squeeze the spectators into the rest of a small cell, which can cost more than on a wide face at this coverage. Only a metal atom that is added, bare or in a complex, may bond to spectators, and not if one of its ligands is their like. Any other bond to one counts as another species, and so as another step. Whether such a layer would form, or last at a process's temperature, isn't tested here. Each reactant and product is at its lowest found, in a cell of its own with the whole layer.", "the_layer_alone_in_rev-vdW-DF2": {"copies_by_their_bonds": {"C to 3 Ru; H to 1 Ru": 2, "C to 2 Ru": 1, "C to 3 Ru; H to 1 Ru (×2)": 1, "C to 1 Ru": 1}}, "search": "The learned potential PET-MAD began 18 scans and 40 guesses with the bonds half made, tried tops in 64 further arrangements of the spectators, and refined the lowest. DFT tried 3 of its lowest paths, and a lower one may exist. Moves between sites, of the spectators too, are taken to be faster than the step.", "known_errors": ["Against 15 barriers of small molecules on Ru, Rh, Ir and NiAl, derived from measurements (three are those of functionals that match molecular beams, one of them RPBE), the mean absolute error was 0.41 eV (46% of the mean size) in rev-vdW-DF2, 0.50 (55%) in r²SCAN+rVV10, 0.35 (39%) in optB88-vdW and 0.16 (18%) in RPBE. On average rev-vdW-DF2 put the 7 from the gas 0.56 eV (77%) too low, the 5 splittings on the surface 0.29 eV (31%) too low and the 3 recombinations 0.28 eV (22%) too high. In rev-vdW-DF2, 29 differences between them of over 0.2 eV (0.87 on average) were 58% off, and 86% had the right sign. So rev-vdW-DF2 missed our pass mark (0.2 eV and 25%, with differences under 50% off and 85% right in sign). RPBE met it. Trends between faces are barely tested. No measured case had a halogen, a precursor or a large ligand, or was on Mo or a silicide.", "That check is of clean faces. Among spectators only two values were checked, water's binding among O on Ru and CO's barrier to burning among O on Rh (with 0.44 of a layer, against the measured 0.5), and the mean absolute error was 0.18 eV (20% of the mean size) in rev-vdW-DF2, 0.33 (37%) in r²SCAN+rVV10, 0.18 (21%) in optB88-vdW and 0.27 (30%) in RPBE. These are too few for a pass.", "A lower arrangement may exist. A fragment that is no step's reactant has seldom had such a start.", "Of 161 random states and tops on covered faces, a search twice as long from another seed found one lower by over 0.1 eV for 29 (18%), by 1.12 eV at most, and only a higher one for 25. It found one for 1 of the 2 that had none.", "In 14 random cases with no spin in the narrower cells, VASP's r²SCAN+rVV10 gave the saddles' heights over their two ends within 0.008 eV of this program's on average (1.0% of their mean size), and 0.04 eV at worst."], "outcome": "The top is a saddle that was converged on DFT's forces, with a negative curvature along its mode. DFT relaxations from its two sides gave the structures before and after it. Those could stop at 0.05 eV/Å, so either may be a shelf and no true minimum.", "top_above_the_reactants_eV": {"covered": {"rev-vdW-DF2": 0.46, "r²SCAN+rVV10": 0.5, "optB88-vdW": 0.51, "RPBE": 0.61, "range": "0.15 eV, 29% of their mean size (0.05 eV without RPBE)"}, "clean": {"rev-vdW-DF2": 0.72, "r²SCAN+rVV10": 0.77, "optB88-vdW": 0.77, "RPBE": 0.85}}, "top_above_the_free_molecule_eV": {"covered": {"rev-vdW-DF2": -0.17, "r²SCAN+rVV10": -0.3, "optB88-vdW": -0.19, "RPBE": 1.05, "range": "1.35 eV, 316% of their mean size (0.13 eV without RPBE)", "signs": "differ, but only by RPBE's"}, "clean": {"rev-vdW-DF2": -0.12, "r²SCAN+rVV10": -0.25, "optB88-vdW": -0.11, "RPBE": 0.83}}, "top_above_the_products_eV": {"covered": {"rev-vdW-DF2": 0.93, "r²SCAN+rVV10": 1.04, "optB88-vdW": 1.05, "RPBE": 0.81, "range": "0.24 eV, 25% of their mean size (0.12 eV without RPBE)"}, "clean": {"rev-vdW-DF2": 1.47, "r²SCAN+rVV10": 1.6, "optB88-vdW": 1.47, "RPBE": 1.39}}, "reaction_energy_eV": {"covered": {"rev-vdW-DF2": -0.48, "r²SCAN+rVV10": -0.54, "optB88-vdW": -0.54, "RPBE": -0.2, "range": "0.34 eV, 77% of their mean size (0.06 eV without RPBE)", "signs": "agree"}, "clean": {"rev-vdW-DF2": -0.75, "r²SCAN+rVV10": -0.83, "optB88-vdW": -0.7, "RPBE": -0.54}}, "rise_of_the_top_from_the_clean_face_eV": {"rev-vdW-DF2": -0.05, "r²SCAN+rVV10": -0.06, "optB88-vdW": -0.08, "RPBE": 0.22, "range": "0.30 eV, 293% of their mean size (0.03 eV without RPBE)", "signs": "differ, but only by RPBE's"}, "rates": {"about": "By transition-state theory, at kT/h over the highest in free energy of the top and the two sides, with no tunnelling, diffusion or count of equivalent paths. Where two fragments meet, a constant is per site, and is to be multiplied by both coverages. The adsorbate's atoms vibrate harmonically on a rigid slab, with imaginary modes and those under 50 cm⁻¹ raised to that, which understates the entropy of what is loosely bound. They leave out the layer's own vibrations and the entropy of its arrangements.", "°C": [200, 300, 400], "forward": {"rev-vdW-DF2_zero_point_change_to_the_top_eV": -0.21, "rev-vdW-DF2_prefactor_over_the_top_at_300_°C_per_s": "3.8e+12", "log10_rate_constant_per_s": {"rev-vdW-DF2": [9.9, 10.4, 10.8], "r²SCAN+rVV10": [9.5, 10.0, 10.5], "optB88-vdW": [9.3, 9.9, 10.4], "RPBE": [8.3, 9.1, 9.6], "range": [1.6, 1.3, 1.2], "range_without_RPBE": [0.6, 0.5, 0.4]}}, "backward": {"rev-vdW-DF2_zero_point_change_to_the_top_eV": -0.1, "rev-vdW-DF2_prefactor_over_the_top_at_300_°C_per_s": "1.6e+13", "log10_rate_constant_per_s": {"rev-vdW-DF2": [4.2, 5.8, 7.0], "r²SCAN+rVV10": [3.1, 4.9, 6.2], "optB88-vdW": [3.0, 4.8, 6.1], "RPBE": [5.5, 6.9, 7.9], "range": [2.5, 2.1, 1.8], "range_without_RPBE": [1.2, 1.0, 0.9]}}, "from_the_gas": {"about": "Of an ideal gas that is trapped at every collision, and then either leaves or takes this step, on 15 sites a nm². It assumes a free way to where the path begins, which may be a ready hole in the layer, so the real chance may be orders of magnitude lower.", "collisions_per_site_and_s_at_10_Pa": [12000.0, 11000.0, 10000.0], "log10_chance_per_collision_if_the_way_in_is_free": {"rev-vdW-DF2": [-1.2, -1.7, -2.0], "r²SCAN+rVV10": [-0.2, -0.6, -1.0], "optB88-vdW": [-1.0, -1.5, -1.8], "RPBE": [-14.1, -12.4, -11.1], "range": [13.9, 11.8, 10.1], "range_without_RPBE": [1.0, 1.1, 1.0]}}}, "in_rev-vdW-DF2": {"apart": {"CH3CH2OH*": "O to 1 Ru", "CH3CH2O*": "O to 3 Ru", "H*": "H to 3 Ru"}, "along_the_path": {"before": {"eV_against_the_top_on_the_structures_mesh": -0.47, "parting_O8–H9_Å": 0.99, "bonded": "O to 1 Ru"}, "top": {"eV_against_the_top_on_the_structures_mesh": 0.0, "parting_O8–H9_Å": 1.41, "bonded": "O to 1 Ru; H to 2 Ru"}, "after": {"eV_against_the_top_on_the_structures_mesh": -0.43, "parting_O8–H9_Å": 2.22, "bonded": "O to 1 Ru; H to 3 Ru"}}, "at_the_top": {"bonds_to_the_slab_Å": {"O8–Ru(s)": [2.18], "H9–Ru(s)": [1.88, 1.97]}, "own_bonds_Å": {"C1–H2": 1.1, "C1–H3": 1.1, "C1–H4": 1.1, "C1–C5": 1.52, "C5–H6": 1.1, "C5–H7": 1.12, "C5–O8": 1.41}, "bader_charge_e": -0.39, "bader_charges_e": {"C1": 0.03, "H2": -0.01, "H3": -0.01, "H4": -0.0, "C5": 0.52, "H6": -0.01, "H7": -0.03, "O8": -0.99, "H9": 0.11}, "work_function_eV": {"the_layer_alone": 3.72, "with_it": 3.68}, "wavenumbers_cm-1": "975i 71 93 184 187 208 240 325 486 673 785 874 986 1017 1074 1118 1238 1320 1343 1409 1424 1444 2697 2911 2933 3002 3004", "to_the_nearest_spectators_Å": ["H6–H(l) 2.06", "H9–H(l) 2.09", "H9–H(l) 2.27"], "structure_Å": "C1 0.00 0.00 4.23; H2 0.63 -0.68 4.83; H3 -0.99 -0.47 4.09; H4 -0.15 0.93 4.80; C5 0.66 0.30 2.89; H6 1.65 0.76 3.05; H7 0.86 -0.65 2.33; O8 -0.17 1.16 2.13; H9 -0.95 0.35 1.28; Ru(s) 0.12 1.35 -0.03; Ru(s) -1.23 -1.03 0.03; H(l) 2.88 1.87 1.84; H(l) -1.29 -1.63 1.87; H(l) -3.01 1.15 1.81"}}, "notes": ["In RPBE the reactant lies above the free molecule at this structure, so barriers and rates from that state mean little there."], "doubts": ["The barrier to getting through the layer from the gas has no estimate here, and may be what limits this step."], "run_times": ["a search for a fragment's layers with the learned potential PET-MAD (141 atoms): 2,943 s on 16 vCPUs (AMD EPYC).", "anneals by molecular dynamics, and relaxations with a learned potential, and not DFT (99 atoms): 108 s on one shared H100.", "relaxations with a learned potential, and not DFT (99 atoms): 2 s on one shared H100.", "rev-vdW-DF2 relaxation of a slab in our DFT code, 5 runs (99 atoms): 84 to 169 s each on 16 vCPUs (AMD EPYC).", "rev-vdW-DF2 single point on a slab in our DFT code, with a search for lower electronic states, 5 runs (99 to 108 atoms): 53 to 485 s each on 16 vCPUs (AMD EPYC, Intel Xeon).", "a search for a fragment's poses with the learned potential PET-MAD (73 atoms): 153 s on 16 vCPUs (AMD EPYC).", "a search for a step's saddles with the learned potential PET-MAD, 2 runs (73 to 108 atoms): 774 to 797 s each on 16 vCPUs (AMD EPYC, Intel Xeon).", "a search for a fragment's poses among spectators with the learned potential PET-MAD (108 atoms): 558 s on 16 vCPUs (AMD EPYC).", "rev-vdW-DF2 search for a saddle and its ends in our DFT code, with the learned potential PET-MAD choosing the steps (108 atoms): 1,380 s on 16 vCPUs (Intel Xeon).", "r²SCAN+rVV10 single point on a slab in our DFT code, with a search for lower electronic states, 3 runs (99 to 108 atoms): 129 to 197 s each on 16 vCPUs (AMD EPYC).", "optB88-vdW single point on a slab in our DFT code, with a search for lower electronic states, 3 runs (99 to 108 atoms): 46 to 125 s each on 16 vCPUs (AMD EPYC, Intel Xeon).", "RPBE single point on a slab in our DFT code, with a search for lower electronic states, 3 runs (99 to 108 atoms): 39 to 101 s each on 16 vCPUs (AMD EPYC, Intel Xeon).", "rev-vdW-DF2 force constants of an adsorbate by finite differences in our DFT code, 2 runs (108 atoms): 631 to 989 s each on 16 vCPUs (Intel Xeon)."]}